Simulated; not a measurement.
{"material": "amorphous Ta₇₈Ti₂₂ oxide", "family": "optical oxide films and glasses", "design": {"base": "Ta", "second": "Ti", "second_percent": 22, "third": null, "third_percent": 0, "fourth": null, "fourth_percent": 0}, "nominal_atomic_percent": {"O": 70.5, "Ta": 23.01, "Ti": 6.49}, "method": "One cell of this glass, which learned potentials quenched from the melt and DFT then relaxed. One cell's values scatter about the glass's. Springs kept the hot anions from pairing. So fast a quench leaves more disorder than a real glass has, and the composition may really crystallise or unmix. VASP then calculated the cells in r²SCAN+rVV10 at one k-point, without spin. A cell counts as relaxed if no force is over 0.15 eV/Å. A learned potential proposes how the ions follow a strain or a field, and directions in which it slides are pinned. That can leave one cell's modulus a fifth too high. The moduli are Voigt's averages, an upper bound. Neighbours are counted within 1.32 times the cation's usual distance to its three nearest anions, and their means are over the cations. The mean bond length averages each kind of bond's median. The formation energy is from the elements' crystals and molecules, whose runs had their own cutoff and k-meshes, with no correction. The electrons' responses are plain r²SCAN's. The spectrum is of independent electrons on a finer mesh, with the empty bands raised by HSE06's shift. Tauc's line is fitted where α is 30,000 to 200,000 per cm, and no gap is given where it ends well below the cells' lowest transitions. The index is at 633 nm, from ε∞ in a finite field, with that spectrum's dispersion.", "check_against_measurements": {"summary": "Against measurements on dense films and bulk glasses of oxides and oxynitrides, this method's mean error, and its root-mean-square error in a change, were: density 1% low and 5% (45 cases); Young's modulus 18% low and 21% (29 cases); index 1% high and 3% (34 cases); dielectric constant κ 3% low and 37% (76 cases); Tauc gap 13% low and 23% (31 cases, and 1 with no value). Over amorphous materials of all sorts, they were 1% high and 2% for 50 bond lengths, and 1% high and 13% for 53 coordination numbers. No formation energy or thermal conductivity was compared.", "properties": {"density": {"bar": "met", "least_change_taken_as_resolved": "12%"}, "Young's modulus": {"bar": "missed, with an error in a change of 21% (23% among films), against a bar of 11% and 64% for predicting no change", "least_change_taken_as_resolved": "26%"}, "refractive index": {"bar": "missed, with an error in a change of 4.1% among films, against a bar of 3.5% and 19% for predicting no change", "least_change_taken_as_resolved": "7%"}, "dielectric constant κ": {"bar": "missed, with an error in a change of 37% (45% among films), against a bar of 15% and 90% for predicting no change", "least_change_taken_as_resolved": "57%"}, "Tauc gap": {"bar": "missed, with an error in a change of 23%, against a bar of 9% and 39% for predicting no change", "least_change_taken_as_resolved": "26%"}, "mean bond length": {"bar": "missed, with an error in a change of 2.7% among films, against a bar of 2% and 22% for predicting no change", "least_change_taken_as_resolved": "4%"}, "mean coordination number": {"bar": "missed, with an error in a change of 13% (15% among films), against a bar of 10% and 69% for predicting no change", "least_change_taken_as_resolved": "17%"}}}, "atoms_in_the_cell": {"O": 72, "Ta": 24, "Ti": 6}, "density_g_per_cm3": 6.925, "youngs_modulus_gpa": 105.308, "mean_coordination": 5.767, "mean_bond_length_angstrom": 1.96, "formation_energy_ev_per_atom": -3.086, "static_dielectric_constant": 18.969, "refractive_index": 2.142, "tauc_gap_ev": 4.543, "bulk_modulus_gpa": 75.589, "shear_modulus_gpa": 41.532, "electronic_dielectric_constant": 4.391, "hse06_gap_between_levels_at_gamma_ev": 4.458, "failures": [], "structure_from_the_learned_potential": {"cubic_cell_side_angstrom": 11.22, "positions_angstrom": {"O": [[7.683, 0.706, 7.293], [5.781, 3.66, 8.951], [7.43, 10.641, 5.001], [0.307, 7.719, 3.657], [9.782, 2.117, 8.094], [3.508, 9.102, 7.866], [1.906, 10.897, 6.488], [5.343, 0.812, 1.184], [3.675, 2.291, 10.909], [4.438, 10.516, 5.611], [5.323, 6.302, 9.875], [8.347, 1.154, 9.855], [7.831, 5.948, 10.808], [1.346, 9.954, 4.049], [2.774, 6.5, 9.073], [3.661, 2.971, 2.352], [7.814, 10.634, 0.534], [9.807, 4.93, 7.486], [3.187, 0.566, 8.904], [9.656, 4.403, 4.825], [9.742, 10.712, 2.602], [1.672, 7.087, 0.171], [4.651, 5.276, 3.121], [0.933, 8.245, 7.582], [9.851, 10.02, 10.076], [3.296, 0.413, 3.179], [7.372, 5.984, 7.747], [6.393, 9.494, 6.945], [5.933, 1.612, 5.029], [1.249, 4.391, 0.866], [1.345, 9.418, 9.844], [3.641, 5.425, 0.731], [9.222, 1.965, 4.301], [9.201, 8.924, 7.584], [0.761, 3.355, 6.095], [10.323, 2.887, 2.295], [10.585, 7.315, 9.797], [2.183, 5.582, 6.473], [7.658, 1.056, 2.516], [2.755, 8.716, 2.228], [2.344, 6.13, 3.38], [3.791, 8.464, 10.992], [7.691, 2.816, 0.823], [8.468, 4.925, 2.254], [4.531, 7.03, 6.906], [1.299, 3.868, 3.488], [0.269, 2.282, 9.831], [1.551, 1.784, 1.328], [6.868, 6.97, 2.275], [3.048, 3.252, 8.22], [2.778, 10.898, 0.526], [4.451, 7.813, 4.087], [0.254, 9.42, 1.347], [8.849, 7.087, 5.685], [10.176, 4.091, 10.941], [6.581, 8.029, 5.062], [2.953, 2.01, 5.549], [8.238, 3.777, 9.237], [0.098, 10.877, 8.316], [4.445, 4.068, 5.813], [7.406, 3.455, 6.636], [5.397, 1.529, 7.616], [0.511, 4.997, 9.254], [10.373, 0.866, 0.244], [9.636, 9.595, 4.84], [6.03, 1.436, 9.952], [2.725, 8.308, 5.633], [8.892, 8.335, 1.195], [6.727, 3.417, 3.566], [0.632, 1.276, 4.351], [10.304, 6.319, 1.093], [6.807, 5.395, 5.03]], "Ta": [[10.255, 3.824, 8.99], [2.875, 4.653, 2.257], [2.131, 9.161, 0.46], [6.031, 0.27, 6.299], [8.205, 8.89, 5.935], [3.493, 1.246, 1.457], [10.255, 0.796, 9.463], [10.733, 8.784, 8.738], [6.789, 5.275, 9.324], [7.019, 1.083, 0.395], [11.149, 3.11, 4.429], [4.864, 8.606, 5.937], [2.262, 0.46, 4.78], [9.602, 9.941, 0.79], [0.092, 2.641, 0.691], [2.699, 3.689, 6.489], [5.875, 6.498, 3.725], [2.21, 10.395, 8.259], [8.283, 3.113, 2.632], [7.263, 2.16, 8.453], [2.254, 7.913, 3.815], [8.532, 5.265, 6.137], [0.297, 5.859, 11.02], [2.613, 7.166, 7.364]], "Ti": [[10.992, 9.404, 3.471], [6.085, 3.445, 5.299], [3.714, 6.704, 10.636], [8.426, 6.434, 1.204], [8.603, 0.328, 3.844], [4.234, 2.16, 9.274]]}}, "structure_relaxed_by_dft": {"cubic_cell_side_angstrom": 11.151, "positions_angstrom": {"O": [[7.614, 0.704, 7.224], [5.742, 3.683, 8.894], [7.322, 10.55, 4.95], [0.267, 7.657, 3.635], [9.726, 2.093, 8.019], [3.483, 9.012, 7.835], [1.864, 10.801, 6.462], [5.321, 0.776, 1.17], [3.651, 2.308, 10.856], [4.356, 10.45, 5.568], [5.33, 6.345, 9.766], [8.286, 1.135, 9.789], [7.818, 5.95, 10.734], [1.342, 9.853, 4.038], [2.756, 6.426, 9.031], [3.673, 2.918, 2.381], [7.774, 10.537, 0.535], [9.783, 4.931, 7.417], [3.181, 0.577, 8.843], [9.59, 4.363, 4.771], [9.718, 10.687, 2.605], [1.696, 7.051, 0.202], [4.608, 5.219, 3.126], [0.896, 8.172, 7.518], [9.781, 9.94, 10.029], [3.295, 0.353, 3.151], [7.372, 6.004, 7.666], [6.331, 9.435, 6.911], [5.874, 1.607, 4.956], [1.266, 4.338, 0.869], [1.317, 9.331, 9.786], [3.672, 5.351, 0.694], [9.153, 1.939, 4.309], [9.094, 8.848, 7.561], [0.701, 3.275, 6.135], [10.275, 2.89, 2.306], [10.522, 7.236, 9.753], [2.099, 5.551, 6.383], [7.642, 1.052, 2.48], [2.792, 8.693, 2.223], [2.297, 6.112, 3.271], [3.806, 8.429, 10.918], [7.651, 2.818, 0.802], [8.415, 4.925, 2.258], [4.489, 6.936, 6.86], [1.348, 3.825, 3.539], [0.289, 2.25, 9.773], [1.537, 1.75, 1.348], [6.765, 6.951, 2.201], [3.012, 3.292, 8.182], [2.76, 10.852, 0.462], [4.397, 7.757, 4.06], [0.285, 9.366, 1.341], [8.824, 7.074, 5.589], [10.121, 4.077, 10.852], [6.525, 7.97, 5.025], [2.937, 1.977, 5.54], [8.202, 3.769, 9.159], [0.084, 10.788, 8.251], [4.393, 4.079, 5.765], [7.361, 3.445, 6.588], [5.341, 1.574, 7.538], [0.567, 4.946, 9.192], [10.289, 0.847, 0.256], [9.557, 9.603, 4.839], [5.984, 1.449, 9.874], [2.694, 8.241, 5.611], [8.878, 8.292, 1.362], [6.677, 3.399, 3.526], [0.637, 1.235, 4.324], [10.27, 6.273, 1.106], [6.775, 5.366, 4.992]], "Ta": [[10.219, 3.801, 8.894], [2.877, 4.605, 2.236], [2.135, 9.101, 0.463], [5.947, 0.285, 6.245], [8.113, 8.842, 5.91], [3.481, 1.225, 1.448], [10.185, 0.776, 9.407], [10.644, 8.716, 8.689], [6.776, 5.289, 9.246], [6.991, 1.07, 0.383], [11.081, 3.06, 4.419], [4.802, 8.529, 5.92], [2.278, 0.416, 4.761], [9.563, 9.884, 0.821], [0.099, 2.626, 0.682], [2.645, 3.668, 6.44], [5.833, 6.468, 3.685], [2.192, 10.324, 8.231], [8.242, 3.099, 2.616], [7.214, 2.175, 8.378], [2.229, 7.879, 3.785], [8.487, 5.263, 6.074], [0.322, 5.822, 10.948], [2.561, 7.094, 7.328]], "Ti": [[10.89, 9.337, 3.487], [6.019, 3.443, 5.256], [3.732, 6.668, 10.572], [8.391, 6.418, 1.216], [8.539, 0.31, 3.848], [4.203, 2.19, 9.217]]}}, "run_times": ["melt and quench on the learned potential PET-MAD-S 1.6 (with VASP's single points, to correct its pressure), 6 runs (98 to 102 atoms): 6,403 to 8,460 s each on 4 vCPUs (AMD EPYC).", "r²SCAN+rVV10 relaxation in VASP, 6 runs (98 to 102 atoms): 501 to 2,742 s each on 16 vCPUs (AMD EPYC, Intel Xeon).", "r²SCAN response to a field in VASP, 4 runs (98 to 102 atoms): 2,370 to 4,110 s each on 16 vCPUs (AMD EPYC).", "r²SCAN+rVV10 force constants in VASP, 4 runs (98 to 102 atoms): 548 to 1,219 s each on 16 vCPUs (AMD EPYC, Intel Xeon).", "r²SCAN+rVV10 elastic constants in VASP, 6 runs (98 to 102 atoms): 1,001 to 1,801 s each on 16 vCPUs (AMD EPYC, Intel Xeon).", "HSE06 levels in VASP, 4 runs (98 to 102 atoms): 309 to 574 s each on 16 vCPUs (AMD EPYC).", "r²SCAN optical spectrum in VASP, 4 runs (98 to 102 atoms): 766 to 1,005 s each on 16 vCPUs (AMD EPYC)."]}